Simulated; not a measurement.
{"formula": "C12H9FN2O", "space_group": "Cc", "property": "band gap", "method": {"name": "HSE06, without phonons or spin–orbit coupling, but for the values that name the coupling", "program": "dft", "known_error": ""}, "notes": ["HSE06's band edges were sought on its k-mesh, at points where the ground state's bands lie at or near their edges, and where its own levels pointed to a narrower gap. So a place that symmetry doesn't fix is usually taken from those bands, and is only rough.", "Coordinates of k are in the reciprocal axes of the conventional cell."], "values": {"band_gap_eV": 3.95, "gap_type": "indirect, but nearly direct", "valence_top_at": "zone-boundary point k = (0.5, 0.5, 0)", "conduction_bottom_at": "near k = (0.33, 0, 0.27)", "least_direct_gap_eV": 3.96, "least_direct_gap_at": "zone-boundary point k = (0.5, 0.5, 0)", "band_gap_with_spin_orbit_eV": 3.95}, "structure": {"cell": {"a": 10.983, "b": 12.816, "c": 7.594, "beta": 114.07}, "sites": [["C", "4a", 0, 0.0035, 0], ["C", "4a", 0.0298, 0.197, 0.3832], ["C", "4a", 0.0408, 0.2387, 0.8289], ["C", "4a", 0.0548, 0.4201, 0.0217], ["C", "4a", 0.127, 0.0338, 0.532], ["C", "4a", 0.1423, 0.338, 0.1004], ["C", "4a", 0.1417, 0.1346, 0.473], ["C", "4a", 0.3568, 0.0039, 0.2551], ["C", "4a", 0.3916, 0.4392, 0.9078], ["C", "4a", 0.4023, 0.3392, 0.8475], ["C", "4a", 0.4485, 0.1837, 0.238], ["C", "4a", 0.4537, 0.0916, 0.3381], ["H", "4a", 0.039, 0.1658, 0.7555], ["H", "4a", 0.0401, 0.2761, 0.3419], ["H", "4a", 0.0644, 0.4921, 0.1006], ["H", "4a", 0.2215, 0.3444, 0.244], ["H", "4a", 0.2134, 0.1124, 0.1023], ["H", "4a", 0.2401, 0.1634, 0.4988], ["H", "4a", 0.3151, 0.2903, 0.7799], ["H", "4a", 0.3763, 0.1948, 0.0915], ["H", "4a", 0.4866, 0.4201, 0.5504], ["O", "4a", 0.387, 0.0862, 0.8093], ["N", "4a", 0.135, 0.2478, 0.0081], ["N", "4a", 0.2353, 0.0338, 0.1213], ["F", "4a", 0.2698, 0.4759, 0.8803]], "relaxed_in": "r²SCAN+rVV10", "starting_structure": "a measured one from the Crystallography Open Database"}, "ground_state": {"method": "r²SCAN+rVV10", "program": "dft", "energy_above_hull_meV_per_atom": 257, "band_gap_eV": 3.13, "magnetic_order": "none"}, "notes_on_the_results": {"notes": ["Spin–orbit coupling doesn't change the gap in r²SCAN on this structure, and so is taken not to change HSE06's.", "The remaining notes are on the crystal's structure and ground state.", "Its volume ends 5% smaller than in the measured structure from which it began. The calculation leaves out thermal and zero-point expansion."]}, "run_times": {"this_property": ["HSE06 single point with band energies (50 atoms, 12 k-points, bands at 4 k-points): 53 s on 16 vCPUs (Intel Xeon).", "r²SCAN single point, 2 runs (50 atoms): 11 s (3×3×3 k-mesh) and 20 s (80 k-points) on 16 vCPUs (Intel Xeon).", "r²SCAN single point with band energies, 2 runs (50 atoms, 3×3×3 k-mesh): 28 s (bands at 48 k-points) and 31 s (bands at 68 k-points) on 16 vCPUs (Intel Xeon).", "r²SCAN+SOC single point with band energies (50 atoms, 3×3×3 k-mesh, with a search for the band edges over many further k-points): 77 s on 16 vCPUs (Intel Xeon).", "Together these used 59 vCPU-minutes.", "Of these, the runs added for a study of the band edges with spin–orbit coupling (methods run: r²SCAN, r²SCAN+SOC) used 45 vCPU-minutes.", "A calculation may also rest on runs that weren't added for it."]}}